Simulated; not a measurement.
{"formula": "ZrGeTe", "space_group": "P4/nmm", "property": "plasma frequency and Fermi velocity", "method": {"name": "r²SCAN", "program": "The DFT code and BoltzTraP2 26.3.1", "known_error": "In our tests on 28 metals, its plasma frequencies missed the measured ones by 13% in the median and were mostly too high, most of all in the magnets Fe and FeSn, at 1.7 and 2.6 times the measured."}, "notes": ["BoltzTraP2 interpolated the bands from 2268 irreducible k-points. The sums over the Fermi surface are at 300 K, without spin–orbit coupling. The plasma frequency is Drude's, unscreened. All electrons are taken to have one mean free path λ, which isn't calculated. Correlations that make electrons heavier are left out."], "caution": "The crystal's structure or ground state is in some doubt; see the notes after the results.", "structure": {"origin_choice": 2, "cell": {"a": 3.764, "c": 10.111}, "sites": [["Zr", "2c", 0.25, 0.25, 0.2137], ["Ge", "2a", 0.75, 0.25, 0], ["Te", "2c", 0.25, 0.25, 0.6562]], "relaxed_in": "r²SCAN", "starting_structure": "a measured one from the Crystallography Open Database"}, "values": {"plasma_frequency_eV": 3.45, "rms_fermi_velocity_1e5_m_per_s": 7.25, "resistivity_times_mean_free_path_1e-16_ohm_m2": 31.7, "lowest_plasma_frequency_eV": 1.19, "highest_plasma_frequency_eV": 4.14, "resistivity_times_mean_free_path_along_best_axis_1e-16_ohm_m2": 22.6, "resistivity_times_mean_free_path_along_worst_axis_1e-16_ohm_m2": 164}, "ground_state": {"method": "r²SCAN", "program": "dft", "energy_above_hull_meV_per_atom": 0, "magnetic_order": "none"}, "notes_on_the_results": {"notes": ["The plasma frequency is 4.14 eV in the ab plane and 1.19 along c, with a root mean square of 3.45.", "The resistivity times λ is 22.6 × 10⁻¹⁶ Ω m² in the ab plane and 164 along c, with a harmonic mean of 31.7.", "The remaining notes are on the crystal's structure and ground state.", "The crystal's relaxation moved far from the starting structure.", "Its volume ends 11% larger and its cell's c ends 18% longer than in the measured structure from which it began, which is beyond the usual error."]}, "run_times": {"this_property": ["r²SCAN single point with band energies, 2 runs (6 atoms, 324 k-points): 8 s (bands at 60 k-points) and 13 s (bands at 164 k-points) on 4 vCPUs (AMD EPYC).", "r²SCAN single point with band energies, 7 runs (6 atoms, 324 k-points): from 6 s (bands at 320 k-points) to 30 s (bands at 2,268 k-points) on 16 vCPUs (AMD EPYC), summing to 77 s.", "BoltzTraP2, band interpolation and Boltzmann transport, 5 runs (6 atoms): from 5 s (3 bands, 60 irreducible k-points) to 36 s (4 bands, 2,268 irreducible k-points) on 4 vCPUs (Intel Xeon), summing to 63 s.", "Together these used 26 vCPU-minutes."]}}